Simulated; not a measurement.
{"formula": "SeO2", "space_group": "Pmc2_1", "property": "phonon spectrum", "method": {"name": "harmonic phonons by finite displacements in r²SCAN+rVV10", "program": "The DFT code for the forces and phonopy 4.13 for the interpolation, with our own scripts for the force constants and sums", "known_error": "In our tests of r²SCAN on insulators without moments, the highest optical frequency at Γ, without any longitudinal shift, was typically 1.3% from the measured one (91 crystals) and the entropy at 298 K 1.2% (62), with nine in ten within about 6 and 4%, but one soft polar mode was 30% too low."}, "notes": ["The force constants are from frozen waves at 8 distinct wavevectors, on a superlattice that is at least 8 Å across.", "The LO–TO splitting is from Born charges and ε∞ found by perturbation theory with r²SCAN.", "The optical frequencies at Γ are without the shift of the longitudinal modes.", "The sums over the modes are given whether or not the crystal survives to each temperature, and leave out anharmonicity and thermal expansion.", "An instability between the calculated wavevectors could be missed, as could a weak one to a uniform strain.", "The Debye temperature is that of a Debye spectrum with the same mean frequency, and can lie far from the usual one, which rests on the sound waves.", "The dispersion's lines are in the reciprocal axes of the conventional cell, and run from Γ up to the wave that doubles the primitive cell. A point with * is interpolated, which is least sure for the lowest branches, and can make a real mode imaginary. At ζ = 0 the longitudinal modes have their shift for that direction. On a superlattice under 10 Å across, a low mode with * can be off by half or more, as one was in our test of HfVGe. Here the interpolation may well make the lowest modes too soft.", "Wavevectors q are in the reciprocal axes of the conventional cell.", "The remaining notes are on the crystal's structure and ground state.", "A crystal with this formula and space group has been made, but this one began from another, predicted structure, and needn't have the same arrangement of atoms.", "The gap in r²SCAN+rVV10 is typically 20 to 30% too narrow, by our tests."], "caution": "Some of these results are doubtful; see the notes after them.", "structure": {"cell": {"a": 5.081, "b": 4.496, "c": 14.603}, "sites": [["Se", "2a", 0, -0.0423, 0], ["Se", "2a", 0, 0.5254, 0.2521], ["Se", "2b", 0.5, 0.0875, 0.8103], ["Se", "2b", 0.5, 0.335, 0.0629], ["O", "2a", 0, 0.1737, 0.2781], ["O", "2a", 0, 0.3976, 0.52], ["O", "2b", 0.5, -0.0574, 0.9124], ["O", "2b", 0.5, 0.5252, 0.6658], ["O", "4c", 0.249, 0.0593, 0.0831], ["O", "4c", 0.2502, 0.6367, 0.3327]], "relaxed_in": "r²SCAN+rVV10", "starting_structure": "a calculated one from the Alexandria database"}, "values": {"has_imaginary_modes": null, "highest_frequency_cm-1": 958, "optical_frequencies_at_gamma_cm-1": [32, 32, 36, 37, 45, 52, 68, 79, 107, 118, 122, 122, 125, 138, 144, 145, 150, 152, 170, 176, 176, 187, 188, 192, 193, 244, 245, 257, 260, 263, 267, 267, 270, 273, 275, 277, 279, 289, 302, 303, 308, 344, 345, 353, 355, 493, 494, 509, 510, 512, 515, 517, 521, 575, 591, 592, 594, 694, 706, 714, 717, 891, 913, 916, 919, 921, 932, 933, 934], "highest_longitudinal_frequency_at_gamma_cm-1": 958, "frequencies_at_zone_boundary_cm-1": {"q = (0, 0, 1/2)": [17, 17, 19, 19, 37, 37, 43, 43, 50, 50, 98, 98, 119, 119, 124, 124, 140, 140, 147, 147, 162, 162, 180, 180, 187, 187, 192, 192, 244, 244, 258, 258, 267, 267, 269, 269, 273, 273, 286, 286, 298, 298, 307, 307, 345, 345, 355, 355, 494, 494, 510, 510, 513, 513, 519, 519, 591, 591, 595, 595, 708, 708, 723, 723, 912, 912, 918, 918, 932, 932, 934, 934], "q = (0, 1/2, 0)": [32, 41, 45, 46, 46, 52, 72, 90, 95, 97, 99, 99, 107, 117, 122, 123, 125, 127, 129, 130, 157, 159, 164, 171, 186, 187, 188, 188, 244, 244, 249, 250, 264, 264, 268, 268, 290, 297, 304, 306, 307, 311, 316, 317, 337, 338, 341, 342, 495, 495, 508, 508, 510, 511, 513, 514, 587, 589, 595, 595, 707, 729, 742, 760, 909, 910, 913, 915, 938, 945, 947, 953], "q = (0, 1/2, 1/2)": [37, 37, 46, 46, 48, 48, 81, 81, 96, 96, 99, 99, 113, 113, 123, 123, 125, 125, 130, 130, 157, 157, 168, 168, 186, 186, 188, 188, 244, 244, 250, 250, 264, 264, 268, 268, 293, 293, 307, 307, 308, 308, 316, 316, 337, 337, 342, 342, 495, 495, 508, 508, 510, 510, 513, 513, 588, 588, 594, 594, 715, 715, 754, 754, 910, 910, 914, 914, 941, 941, 951, 951], "q = (1/2, 1/2, 0)": [50, 60, 72, 74, 75, 75, 82, 87, 101, 103, 109, 111, 116, 117, 122, 131, 155, 158, 162, 163, 174, 176, 179, 185, 214, 219, 220, 224, 227, 229, 229, 232, 256, 256, 257, 259, 264, 264, 264, 268, 315, 317, 320, 321, 321, 331, 336, 348, 546, 551, 554, 555, 557, 558, 561, 564, 629, 634, 637, 640, 643, 648, 654, 659, 904, 914, 915, 923, 926, 927, 934, 935], "q = (1/2, 0, 0)": [54, 63, 69, 71, 71, 73, 74, 77, 79, 79, 81, 83, 89, 92, 106, 125, 168, 169, 178, 178, 179, 180, 181, 183, 223, 223, 224, 227, 231, 232, 234, 235, 258, 265, 266, 269, 275, 276, 279, 286, 316, 327, 332, 347, 348, 350, 356, 357, 542, 543, 544, 546, 546, 551, 554, 563, 628, 651, 655, 660, 673, 679, 697, 700, 899, 908, 909, 913, 914, 915, 917, 925], "q = (1/2, 1/2, 1/2)": [56, 56, 74, 74, 74, 74, 85, 85, 102, 102, 110, 110, 116, 116, 127, 127, 156, 156, 163, 163, 174, 174, 183, 183, 216, 216, 222, 222, 228, 228, 231, 231, 256, 256, 258, 258, 264, 264, 266, 266, 316, 316, 321, 321, 324, 324, 343, 343, 548, 548, 556, 556, 556, 556, 563, 563, 631, 631, 639, 639, 646, 646, 657, 657, 907, 907, 921, 921, 927, 927, 935, 935], "q = (1/2, 0, 1/2)": [58, 58, 71, 71, 72, 72, 77, 77, 78, 78, 81, 81, 89, 89, 117, 117, 168, 168, 178, 178, 181, 181, 181, 181, 224, 224, 225, 225, 233, 233, 233, 233, 262, 262, 266, 266, 276, 276, 284, 284, 319, 319, 344, 344, 347, 347, 357, 357, 543, 543, 545, 545, 546, 546, 560, 560, 635, 635, 661, 661, 683, 683, 693, 693, 905, 905, 908, 908, 914, 914, 923, 923]}, "dispersion_cm-1": {"(ζ, 0, 0)": {"ζ = 0": [0, 0, 0, 32, 33, 36, 37, 45, 52, 68, 79, 107, 118, 122, 122, 125, 138, 144, 145, 152, 156, 170, 175, 176, 187, 188, 192, 193, 244, 246, 257, 261, 267, 267, 270, 273, 275, 277, 279, 289, 302, 303, 308, 344, 345, 351, 353, 355, 494, 500, 510, 512, 515, 517, 521, 575, 591, 592, 594, 694, 694, 706, 714, 717, 891, 913, 916, 919, 921, 932, 933, 934], "ζ = 1/4*": [26, 28, 35, 48, 52, 60, 67, 70, 75, 82, 86, 100, 108, 111, 125, 131, 152, 154, 161, 163, 172, 174, 183, 185, 189, 192, 193, 193, 242, 247, 255, 257, 263, 268, 270, 270, 278, 285, 286, 290, 306, 321, 324, 344, 345, 350, 354, 354, 523, 524, 525, 526, 551, 558, 564, 565, 587, 600, 606, 689, 695, 698, 700, 704, 894, 909, 913, 915, 917, 924, 925, 929], "ζ = 1/2": [54, 63, 69, 71, 71, 73, 74, 77, 79, 79, 81, 83, 89, 92, 106, 125, 168, 169, 178, 178, 179, 180, 181, 183, 223, 223, 224, 227, 231, 232, 234, 235, 258, 265, 266, 269, 275, 276, 279, 286, 316, 327, 332, 347, 348, 350, 356, 357, 542, 543, 544, 546, 546, 551, 554, 563, 628, 651, 655, 660, 673, 679, 697, 700, 899, 908, 909, 913, 914, 915, 917, 925]}, "(0, ζ, 0)": {"ζ = 0": [0, 0, 0, 32, 33, 36, 37, 45, 52, 68, 79, 107, 118, 122, 123, 125, 138, 144, 145, 150, 152, 171, 176, 176, 187, 188, 192, 193, 244, 245, 257, 260, 263, 267, 269, 270, 275, 275, 277, 279, 289, 302, 308, 334, 345, 345, 353, 356, 493, 494, 509, 510, 512, 515, 517, 521, 575, 592, 593, 603, 694, 706, 716, 784, 891, 914, 919, 921, 925, 932, 933, 958], "ζ = 1/4*": [21, 34, 38, 39, 42, 44, 58, 64, 74, 84, 92, 101, 107, 110, 114, 123, 133, 133, 135, 138, 161, 167, 174, 176, 186, 187, 190, 190, 242, 244, 251, 254, 265, 268, 269, 271, 279, 288, 292, 293, 301, 304, 309, 327, 340, 342, 348, 351, 494, 495, 509, 510, 511, 513, 514, 517, 582, 590, 593, 598, 698, 720, 736, 770, 901, 911, 914, 920, 932, 940, 944, 956], "ζ = 1/2": [32, 41, 45, 46, 46, 52, 72, 90, 95, 97, 99, 99, 107, 117, 122, 123, 125, 127, 129, 130, 157, 159, 164, 171, 186, 187, 188, 188, 244, 244, 249, 250, 264, 264, 268, 268, 290, 297, 304, 306, 307, 311, 316, 317, 337, 338, 341, 342, 495, 495, 508, 508, 510, 511, 513, 514, 587, 589, 595, 595, 707, 729, 742, 760, 909, 910, 913, 915, 938, 945, 947, 953]}, "(0, 0, ζ)": {"ζ = 0": [0, 0, 0, 32, 33, 36, 37, 45, 52, 68, 79, 107, 118, 122, 122, 125, 138, 144, 145, 150, 152, 170, 175, 183, 187, 188, 192, 193, 244, 245, 257, 260, 263, 267, 267, 273, 273, 277, 279, 289, 296, 302, 303, 308, 344, 345, 355, 355, 493, 494, 509, 510, 512, 515, 517, 521, 591, 591, 594, 595, 705, 714, 717, 727, 911, 913, 916, 919, 932, 932, 933, 934], "ζ = 1/4*": [9, 10, 17, 27, 29, 39, 43, 45, 49, 59, 87, 105, 118, 121, 123, 125, 138, 142, 145, 149, 156, 167, 178, 182, 187, 188, 192, 193, 244, 245, 257, 259, 265, 267, 267, 273, 273, 274, 283, 288, 297, 300, 305, 308, 344, 345, 355, 355, 493, 494, 509, 510, 513, 515, 518, 520, 591, 591, 594, 595, 706, 711, 720, 726, 911, 913, 917, 919, 932, 932, 933, 934], "ζ = 1/2": [17, 17, 19, 19, 37, 37, 43, 43, 50, 50, 98, 98, 119, 119, 124, 124, 140, 140, 147, 147, 162, 162, 180, 180, 187, 187, 192, 192, 244, 244, 258, 258, 267, 267, 269, 269, 273, 273, 286, 286, 298, 298, 307, 307, 345, 345, 355, 355, 494, 494, 510, 510, 513, 513, 519, 519, 591, 591, 595, 595, 708, 708, 723, 723, 912, 912, 918, 918, 932, 932, 934, 934]}}, "density_of_states": {"bin_width_cm-1": 50, "percent_of_modes": [4, 12, 9, 13, 5, 13, 10, 1, 0, 0, 7, 7, 2, 3, 2, 0, 0, 0, 11, 0]}, "mean_frequency_cm-1": 362, "mean_frequency_by_element_cm-1": {"Se": 232, "O": 427}, "debye_temperature_of_the_mean_frequency_K": 695, "widest_gap_cm-1": 136, "branch_groups": [{"branches": 48, "range_cm-1": [0, 357], "kinetic_energy_percent": {"O": 58, "Se": 42}}, {"branches": 16, "range_cm-1": [493, 784], "kinetic_energy_percent": {"O": 84, "Se": 16}}, {"branches": 8, "range_cm-1": [891, 958], "kinetic_energy_percent": {"O": 85, "Se": 15}}], "zero_point_energy_meV_per_atom": 67.4, "vibrational_free_energy_meV_per_atom": {"50 K": 67, "100 K": 64, "200 K": 52, "298 K": 32, "600 K": -65, "1000 K": -248}, "vibrational_entropy_J_per_K_mol_atoms": {"50 K": 2.7, "100 K": 7.4, "200 K": 16.1, "298 K": 23.0, "600 K": 37.7, "1000 K": 49.8}, "isochoric_heat_capacity_J_per_K_mol_atoms": {"50 K": 4.5, "100 K": 9.5, "200 K": 15.5, "298 K": 18.8, "600 K": 22.8, "1000 K": 24.1}, "isochoric_specific_heat_at_298_K_J_per_g_K": 0.509, "mean_on_site_force_constant_N_per_m": {"Se": 476, "O": 242}, "rms_displacement_along_one_axis_at_298_K_Å": null, "rms_displacement_along_one_axis_at_0_K_Å": null, "rms_displacement_by_axis_at_298_K_Å": null}, "measured": ["Measured on SeO2 (P42/mbc): heat capacity 58 J/(mol K).", "Measured on SeO2 (P42/mbc): standard entropy 67 J/(mol K) (298 K).", "Measured on SeO2 (tetragonal, P42/mbc): standard entropy 66.7 J/(mol K) (298 K).", "Measured on SeO2 (P42/mbc): standard entropy 67.49 J/(mol K) (298.15 K, low-temperature calorimetry)."], "ground_state": {"method": "r²SCAN+rVV10", "program": "dft", "energy_above_hull_meV_per_atom": 0, "magnetic_order": "none"}, "notes_on_the_results": {"notes": ["No mode is imaginary at the wavevectors that were calculated. Between them the interpolation dips to 13i cm⁻¹ in a few modes, which is probably its own error. Calculated directly at q = (1/8, 0, 0), where it gave 11i, the lowest mode is 17 cm⁻¹.", "The zone's boundary is listed only where a wave doubles the cell. The softest mode there has 71% of its kinetic energy on Se and 29% on O, and moves the atoms mostly along b.", "The displacements are unsettled and may be far off, and the sums at 50 to 200 K are less sure than the rest, since they rest on the longest waves, which the interpolation makes too soft.", "A mode at Γ or on the zone's boundary is too soft, beside the calculation's noise, to be sure of its frequency or that it's real.", "The remaining notes are on the crystal's structure and ground state.", "The crystal's relaxation moved far from the starting structure."]}, "run_times": {"this_property": ["r²SCAN+rVV10 single point, 2 runs (24 atoms, 64 k-points): 69 to 75 s each on 4 vCPUs (Intel Xeon).", "r²SCAN+rVV10 single point, 200 runs: from 8 s (24 atoms, 64 k-points) to 3.9 min (192 atoms, 8 k-points) on 16 vCPUs, summing to 98 min.", "r²SCAN DFPT permittivity and Born charges with their ground state (24 atoms, 32 k-points, further k-points of its own for the field's response): 15 s on 16 vCPUs (AMD EPYC).", "phonopy, phonon spectrum and thermal properties from given force constants (24 atoms): 10 s on 4 vCPUs (Intel Xeon).", "phonopy, phonon density of states from given force constants (24 atoms): 2 s on 4 vCPUs (Intel Xeon).", "phonopy, phonon dispersion from given force constants (24 atoms): 2 s on 4 vCPUs (Intel Xeon).", "Together these used 26 vCPU-hours."]}}